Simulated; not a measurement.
{"formula": "Pt3Zn2Ga", "space_group": "Cmmm", "property": "plasma frequency and Fermi velocity", "method": {"name": "r²SCAN", "program": "The DFT code and BoltzTraP2 26.3.1", "known_error": "In our tests on 28 metals, its plasma frequencies missed the measured ones by 13% in the median and were mostly too high, most of all in the magnets Fe and FeSn, at 1.7 and 2.6 times the measured."}, "notes": ["BoltzTraP2 interpolated the bands from 1367 irreducible k-points. The sums over the Fermi surface are at 300 K, without spin–orbit coupling. The plasma frequency is Drude's, unscreened. All electrons are taken to have one mean free path λ, which isn't calculated. Correlations that make electrons heavier are left out."], "structure": {"cell": {"a": 4.009, "b": 12.049, "c": 7.121}, "sites": [["Pt", "4k", 0, 0, 0.2471], ["Pt", "8n", 0, 0.3325, 0.2576], ["Zn", "2b", 0.5, 0, 0], ["Zn", "2c", 0.5, 0, 0.5], ["Zn", "4i", 0, 0.1684, 0], ["Ga", "4j", 0, 0.1615, 0.5]], "relaxed_in": "r²SCAN", "starting_structure": "a calculated one from the Alexandria database"}, "values": {"plasma_frequency_eV": 7.18, "rms_fermi_velocity_1e5_m_per_s": 12.2, "resistivity_times_mean_free_path_1e-16_ohm_m2": 12.1, "lowest_plasma_frequency_eV": 6.08, "highest_plasma_frequency_eV": 8.94, "resistivity_times_mean_free_path_along_best_axis_1e-16_ohm_m2": 7.83, "resistivity_times_mean_free_path_along_worst_axis_1e-16_ohm_m2": 17.1}, "ground_state": {"method": "r²SCAN", "program": "dft", "energy_above_hull_meV_per_atom": 30, "magnetic_order": "none"}, "notes_on_the_results": {"notes": ["The plasma frequency is 8.94 eV along c, 6.15 along a and 6.08 along b, with a root mean square of 7.18. On their own k-mesh, these sums have 0.19 states per eV and atom at the Fermi level.", "The resistivity times λ is 7.83 × 10⁻¹⁶ Ω m² along c, 16.0 along a and 17.1 along b, with a harmonic mean of 12.1."]}, "run_times": {"this_property": ["r²SCAN single point with band energies, 8 runs (12 atoms, 300 k-points): from 11 s (bands at 88 k-points) to 24 s (bands at 551 k-points) on 16 vCPUs, summing to 2.6 min.", "BoltzTraP2, band interpolation and Boltzmann transport, 4 runs (12 atoms, 7 bands): from 17 s (551 irreducible k-points) to 30 s (1,367 irreducible k-points) on 4 vCPUs (AMD EPYC), summing to 84 s.", "Together these used 47 vCPU-minutes."]}}